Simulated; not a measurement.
{"formula": "Hg3AsS4Cl", "space_group": "P6_3mc", "property": "the gap in a hybrid whose share of exact exchange follows the crystal's screening", "method": {"name": "a dielectric-dependent hybrid, starting from the crystal as relaxed in r²SCAN", "program": "dft", "run_in": "DD-r²SCANH with spin–orbit coupling", "in_general": "DD-r²SCANH is r²SCAN with a share 1/ε∞ of exact exchange at every range. Elements beyond Ni bring spin–orbit coupling, except beside some lanthanides. Zero-point motion, narrowing wide gaps by up to 1 eV, is omitted. Allowing for both, over 39 solids (Riemelmoser et al., 2026, Nat. Commun. 17, 8323) its mean error was 0.1 eV for gaps under 4.5 eV and 0.4 above. HSE06 rivals it only below 2 eV. The DFT code gives the permittivity and the levels, and our own scripts find the band edges among them.", "caveats": ["This hybrid has no fitted number, but its authors chose r²SCAN as its base by agreement with measured band gaps, and this crystal may have been among those compared."]}, "notes": ["The DFT code calculated the crystal as relaxed in r²SCAN, with no atom moved, in the dielectric-dependent hybrid DD-r²SCANH, which here is r²SCAN with 15.3% exact exchange at every range."], "caution": "Some of these results are doubtful; see the notes after them.", "structure": {"cell": {"a": 7.511, "c": 9.263}, "sites": [["Hg", "6c", 0.4967, 0.5033, 0], ["As", "2a", 0, 0, 0.0166], ["S", "2b", "1/3", "2/3", 0.1349], ["S", "6c", 0.1487, 0.8513, 0.3853], ["Cl", "2b", "1/3", "2/3", 0.7115]], "relaxed_in": "r²SCAN", "starting_structure": "a measured one from the Crystallography Open Database"}, "values": {"band_gap_by_DD-r²SCANH_in_eV": 2.62, "excess_of_the_least_direct_gap_over_the_band_gap_by_DD-r²SCANH_in_eV": 0.38, "electronic_permittivity_by_r²SCAN": 6.55}, "notes_on_the_results": {"notes": ["That share is the inverse of the electronic permittivity, which by perturbation theory in r²SCAN is 6.55, the mean of the principal values 4.72, 7.47 and 7.47. One share is a rough description of screening that differs so much by direction.", "Band gap in DD-r²SCANH, with spin–orbit coupling: 2.62 eV, indirect, from K to a point near k = (0.01, 0, 0.23). The least direct gap is 3.00 eV, at a point near k = (0.03, 0.03, 0). Without the coupling the band gap is 2.61 eV. Here k is in the reciprocal axes of the conventional cell."]}, "run_times": {"this_calculation": ["r²SCAN DFPT permittivity and Born charges with their ground state (18 atoms, 48 k-points, further k-points of its own for the field's response): 52 s on 16 vCPUs (AMD EPYC).", "r²SCAN-based global hybrid single point with band energies (18 atoms, 3×3×3 k-mesh, bands at 5 k-points): 2.4 min on 16 vCPUs (Intel Xeon).", "r²SCAN+SOC single point with band energies (18 atoms, 3×3×3 k-mesh, with a search for the band edges over many further k-points): 19 s on 16 vCPUs (AMD EPYC).", "r²SCAN-based global hybrid+SOC single point with band energies (18 atoms, 3×3×3 k-mesh, bands at 4 k-points): 8.9 min on 16 vCPUs (AMD EPYC).", "Together these used 3.3 vCPU-hours."]}}